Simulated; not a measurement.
{"formula": "Ba2MnCmO6", "space_group": "Fm-3m", "property": "relaxed structure and formation energy", "method": {"name": "r²SCAN+U (U = 1.7 eV on Mn)", "program": "dft", "known_error": "On oxides and halides with a U in our tests, it missed measured formation enthalpies by 0.03 eV per atom and volumes by 1% on average."}, "notes": ["DFT took every step of the relaxation. No distortion of lower symmetry was looked for, except any that an order of spins or orbitals brings, so the crystal may be unstable against one.", "The values with spin–orbit coupling rest on a further run, with no atom moved and the spins started along c. All the others leave it out. With Pa to Cm we haven't tested the coupling's effect on the formation energy against measurement, and it can differ much between functionals and between programs.", "The hull is built from a list of measured and predicted phases of these elements, in the same method. Most of those were relaxed by a learned potential and then loosely by DFT, which in a few left the potential's cell as it was.", "The energies of the metals with a U, and of O₂, F₂ and Cl₂, each have a shift that is fitted to measured formation enthalpies.", "The density takes Cm's mass number as 247.", "The states at the Fermi level are averaged over about 0.1 eV.", "Our list of phases has no other structure of this formula, so none was compared.", "Nearly all the compounds of Cm from which the hull is built are copies of like elements' compounds, so a missing competing phase is likelier than usual.", "Curium has no stable isotope, so this crystal is radioactive.", "r²SCAN+U can choose the wrong magnetic order, or give one to a crystal that really has none."], "caution": "Some of these results are doubtful; see the notes after them.", "structure": {"cell": {"a": 8.282}, "sites": [["Ba", "8c", 0.25, 0.25, 0.25], ["Mn", "4a", 0, 0, 0], ["Cm", "4b", 0.5, 0.5, 0.5], ["O", "24e", 0.2341, 0, 0]], "relaxed_in": "r²SCAN+U (U = 1.7 eV on Mn)", "before_relaxation": {"source": "a guess, made by putting other elements into another crystal's structure, with its cell estimated from like compounds, by learned potentials and a fit to DFT's volumes", "space_group": "Fm-3m", "cell": {"a": 8.228}, "sites": [["Ba", "8c", 0.25, 0.25, 0.25], ["Mn", "4a", 0, 0, 0], ["Cm", "4b", 0.5, 0.5, 0.5], ["O", "24e", 0.2341, 0, 0]]}}, "values": {"formation_energy_eV_per_atom": -2.811, "energy_above_hull_meV_per_atom": 33, "band_gap_eV": 0.0, "states_at_fermi_level_per_eV_per_atom": 0.23, "unenhanced_sommerfeld_coefficient_mJ_per_K2_per_mol_of_atoms": 0.55, "density_g_per_cm3": 7.87, "volume_Å3_per_atom": 14.2, "magnetic_order": "ferromagnetic", "kind_of_order_is_decided_in_this_method": true, "net_moment_μB_per_formula_unit": 9.0, "formation_energy_with_spin_orbit_eV_per_atom": -2.839, "band_gap_with_spin_orbit_eV": 0.0, "states_at_fermi_level_with_spin_orbit_per_eV_per_atom": 0.27, "dimensions_of_bonding": 3, "is_polar": false, "nearest_neighbours_Å": {"Mn–O": 1.94, "Cm–O": 2.2, "Ba–O": 2.93}, "neighbours": {"Ba": "12 O at 2.93 Å [BaO₁₂ cuboctahedron]", "Mn": "6 O at 1.94 Å [MnO₆ octahedron]", "Cm": "6 O at 2.20 Å [CmO₆ octahedron]", "O": "1 Mn at 1.94 Å, 1 Cm at 2.20 Å and 4 Ba at 2.93 Å"}, "shortest_distances_of_other_pairs_Å": {"Ba–Mn": 3.59, "Ba–Cm": 3.59}, "lowest_mixture_of_other_formulas": [{"formula": "Ba4Mn3CmO12", "space_group": "R-3m", "share_of_atoms": 0.667, "formation_energy_eV_per_atom": -2.693, "structure_is_by_analogy": true}, {"formula": "BaCmO3", "space_group": "Pnma", "share_of_atoms": 0.333, "formation_energy_eV_per_atom": -3.146, "structure_is_by_analogy": true}], "energy_above_that_mixture_meV_per_atom": 33}, "notes_on_the_results": {"notes": ["Through its 12 O, Ba shares faces with 6 Ba, 4 Mn and 4 Cm, and corners with 12 Ba. Through its 6 O, Mn shares faces with 8 Ba, and corners with 6 Cm. Through its 6 O, Cm shares faces with 8 Ba, and corners with 6 Mn.", "The formation energy is relative to bcc Ba, Mn's fitted energy, antiferromagnetic distorted double hcp Cm and O₂'s fitted energy.", "The relaxed crystal is itself among the listed phases, one built by analogy with a form of Ba₂MnPuO₆.", "Occupations of the d shells' natural orbitals, out of 1 for each spin, with U = 1.7 eV on Mn: Mn, majority 0.99 × 3, 0.56 × 2 and minority 0.28 × 2, 0.11 × 3.", "The electrons with a U may settle in several states, and this is the lowest that a search found in this cell.", "Its electrons could fill whole bands, but these overlap the next by at least 0.90 eV.", "The crystal comes out as a metal with its U, which suits insulators: a U favours moments, and an order of charges or orbitals that would open a gap can be missed."]}, "run_times": {"relaxation_and_ground_state": ["r²SCAN+U single point, 19 runs (spin-polarised): from 6 s (10 atoms, 4×4×4 k-mesh) to 31 s (10 atoms, 864 k-points) on 4 vCPUs (AMD EPYC), summing to 3.3 min.", "r²SCAN+U single point, 5 runs (spin-polarised): from 20 s (20 atoms, 108 k-points, light settings) to 53 s (40 atoms, 6×6×6 k-mesh) on 16 vCPUs, summing to 3.0 min.", "r²SCAN+U search for the lowest filling of the orbitals, 2 runs (10 atoms, 16 k-points, spin-polarised, light settings): 3 to 6 s each on 4 vCPUs (AMD EPYC).", "r²SCAN+U relaxation, 5 runs (spin-polarised): from 16 s (10 atoms, 7×7×7 k-mesh, 5 steps) to 98 s (40 atoms, 5×5×5 k-mesh, 5 steps) on 16 vCPUs, summing to 4.5 min.", "r²SCAN+U single point with band energies (10 atoms, 864 k-points, bands at 68 k-points, spin-polarised): 13 s on 16 vCPUs (Intel Xeon).", "r²SCAN+U single point with band energies (10 atoms, 864 k-points, bands at 12 k-points, spin-polarised): 20 s on 4 vCPUs (AMD EPYC).", "r²SCAN+U single point with density of states (10 atoms, 5×5×5 k-mesh, 10×10×10 k-mesh for the density of states, spin-polarised): 10 s on 4 vCPUs (AMD EPYC).", "r²SCAN+U+SOC single point with density of states (10 atoms, 5×5×5 k-mesh, 10×10×10 k-mesh for the density of states): 36 s on 16 vCPUs (AMD EPYC).", "Together these used 2.5 vCPU-hours."]}}